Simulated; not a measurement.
{"formula": "NaLi2SbBr6", "space_group": "R3", "property": "relaxed structure and formation energy", "method": {"name": "r²SCAN+rVV10", "program": "dft"}, "notes": ["A learned potential took the relaxation's first steps, and DFT finished it. No distortion of lower symmetry was looked for, except any that an order of spins or orbitals brings, so the crystal may be unstable against one.", "The values with spin–orbit coupling rest on a further run, with no atom moved. All the others leave it out.", "The hull is built from a list of measured and predicted phases of these elements, in the same method. Most of those were relaxed by a learned potential and then loosely by DFT, which in a few left the potential's cell as it was.", "A label such as Li1 counts that element's sites, in the structure's order.", "The formation energy is relative to bcc Na, bcc Li, rhombohedral Sb and solid Br₂.", "Our list of phases has no other structure of this formula, so none was compared.", "The gap of a halide in r²SCAN+rVV10 is typically 25 to 35% too narrow, by our tests.", "With spin–orbit coupling a gap in r²SCAN+rVV10 is usually too narrow, so it needn't be nearer the real one than the gap without."], "structure": {"cell": {"a": 6.999, "c": 19.071}, "sites": [["Na", "3a", 0, 0, 0], ["Li", "3a", 0, 0, 0.1895], ["Li", "3a", 0, 0, 0.7058], ["Sb", "3a", 0, 0, 0.5121], ["Br", "9b", 0.0271, 0.3424, 0.7711], ["Br", "9b", 0.0449, 0.7033, 0.2695]], "relaxed_in": "r²SCAN+rVV10", "before_relaxation": {"source": "a calculated one from the Alexandria database", "space_group": "R3", "cell": {"a": 7.14, "c": 19.496}, "sites": [["Na", "3a", 0, 0, 0], ["Li", "3a", 0, 0, 0.189], ["Li", "3a", 0, 0, 0.7109], ["Sb", "3a", 0, 0, 0.5137], ["Br", "9b", 0.0248, 0.3442, 0.7724], ["Br", "9b", 0.0493, 0.7047, 0.2691]]}}, "values": {"formation_energy_eV_per_atom": -1.299, "energy_above_hull_meV_per_atom": 21, "cohesive_energy_eV_per_atom": 2.91, "band_gap_eV": 3.25, "gap_is_direct": false, "least_direct_gap_eV": 3.37, "density_g_per_cm3": 3.93, "volume_Å3_per_atom": 26.97, "magnetic_order": "none", "formation_energy_with_spin_orbit_eV_per_atom": -1.293, "band_gap_with_spin_orbit_eV": 3.04, "least_direct_gap_with_spin_orbit_eV": 3.05, "dimensions_of_bonding": 3, "is_polar": true, "nearest_neighbours_Å": {"Li–Br": 2.62, "Sb–Br": 2.77, "Na–Br": 2.89}, "neighbours": {"Na": "6 Br (3 at 2.89 and 3 at 2.97 Å) [NaBr₆ octahedron, angles 80 to 104°]", "Li1": "6 Br (3 at 2.72 and 3 at 2.74 Å) [LiBr₆ octahedron]", "Li2": "6 Br (3 at 2.62 and 3 at 2.92 Å) [LiBr₆ octahedron, uneven bonds, angles 80 to 99°]", "Sb": "6 Br (3 at 2.77 and 3 at 2.87 Å) [SbBr₆ octahedron, angles 84 to 98°]", "Br1": "2 Li at 2.62 and 2.74 Å, 1 Sb at 2.87 Å and 1 Na at 2.97 Å", "Br2": "2 Li at 2.72 and 2.92 Å, 1 Sb at 2.77 Å and 1 Na at 2.89 Å"}, "shortest_distances_of_other_pairs_Å": {"Na–Li": 3.61, "Li–Sb": 3.69}, "lowest_mixture_of_other_formulas": [{"formula": "LiBr", "space_group": "Fm-3m", "share_of_atoms": 0.4, "formation_energy_eV_per_atom": -1.736, "structure_is_from": "the Materials Project"}, {"formula": "SbBr3", "space_group": "Pnma", "share_of_atoms": 0.4, "formation_energy_eV_per_atom": -0.663, "structure_is_from": "the Materials Project"}, {"formula": "NaBr", "space_group": "Fm-3m", "share_of_atoms": 0.2, "formation_energy_eV_per_atom": -1.8, "structure_is_from": "the Materials Project"}], "energy_above_that_mixture_meV_per_atom": 21}, "notes_on_the_results": {"notes": ["Through its 6 Br, Na shares a face with 1 Li, edges with 3 Li, and corners with 3 Li and 6 Sb. Through its 6 Br, Li1 shares a face with 1 Na, edges with 3 Sb, and corners with 3 Na and 6 Li (Li–Br–Li 135 to 143°). Through its 6 Br, Li2 shares a face with 1 Sb, edges with 3 Na, and corners with 6 Li (Li–Br–Li 135 to 143°) and 3 Sb. Through its 6 Br, Sb shares a face with 1 Li, edges with 3 Li, and corners with 6 Na and 3 Li.", "No moments survive from a start with parallel spins.", "The band gap is indirect, from a point near k = (0.28, −0.19, 0.34) to the zone-boundary point k = (0, 0, 1.5). The least direct gap lies at a point near k = (0.32, −0.16, 0.3). Here k is in the reciprocal axes of the conventional cell."], "on_the_method": {"known_error": "On compounds with a large volume per atom in our tests, it missed measured formation enthalpies by 0.06 eV per atom and volumes by 1.7% on average. Its competing phases and elements may have used any of our builds. Put on one zero, their energies agreed within 0.13 meV per atom in nine of ten, but about one magnetic run in fifty ended in another state."}}, "run_times": {"relaxation_and_ground_state": ["The learned potential PET-MAD, first guess at the structure, which DFT may not use (10 atoms): 10 s on 4 vCPUs (AMD EPYC).", "r²SCAN+rVV10 single point, 3 runs (10 atoms): from 7 s (25 k-points) to 21 s (50 k-points, spin-polarised) on 4 vCPUs (Intel Xeon), summing to 45 s.", "r²SCAN+rVV10 relaxation (10 atoms, 50 k-points, 7 steps): 22 s on 16 vCPUs (Intel Xeon).", "r²SCAN+rVV10 single point with band energies, 3 runs (10 atoms, 50 k-points): from 14 s (bands at 41 k-points) to 18 s (bands at 33 k-points) on 4 vCPUs (Intel Xeon), summing to 46 s.", "r²SCAN+rVV10+SOC single point with band energies, 2 runs (10 atoms, 25 k-points): 14 s (bands at 13 k-points) and 16 s (with a search for the band edges over many further k-points) on 16 vCPUs (Intel Xeon).", "Together these used 21 vCPU-minutes."]}}